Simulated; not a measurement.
{"formula": "Cs2LaInBr6", "space_group": "P2_1/c", "property": "Bader charges", "method": {"name": "r²SCAN+rVV10, with Bader's analysis of the density", "program": "our DFT code", "known_error": "In our tests on over 100 crystals, our DFT code's and VASP's mean charges of an element differed by 0.01 e in the median, and by about 0.3 e at most, in perchlorates, where our DFT code's match a calculation with all the electrons."}, "notes": ["A Bader charge is not an oxidation state: in a salt it's usually smaller, and in an alloy it also counts how the atoms share the space.", "Our own script averages the atoms' charges, and gives any maximum of the density on a bond between two like atoms of a non-metal or metalloid to those atoms.", "The remaining notes are on the crystal's structure and ground state.", "The gap of a halide in r²SCAN+rVV10 is typically 25 to 35% too narrow, by our tests."], "structure": {"cell": {"a": 7.75, "b": 8.824, "c": 13.986, "beta": 121.93}, "sites": [["Cs", "4e", 0.2878, 0.0871, 0.746], ["La", "2a", 0, 0, 0], ["In", "2d", 0.5, 0, 0.5], ["Br", "4e", 0.1516, 0.0196, 0.2409], ["Br", "4e", 0.2092, 0.7072, 0.0434], ["Br", "4e", 0.3584, 0.1714, 0.0407]], "relaxed_in": "r²SCAN+rVV10", "starting_structure": "a calculated one from the Alexandria database"}, "values": {"mean_charges_e": {"Cs": 0.86, "La": 2.0, "In": 0.75, "Br": -0.74}, "mean_basin_volumes_Å3": {"Cs": 40.1, "La": 21.6, "In": 30.4, "Br": 43.8}}, "ground_state": {"method": "r²SCAN+rVV10", "program": "our DFT code", "energy_above_hull_meV_per_atom": 47, "magnetic_order": "none"}, "notes_on_the_results": {"notes": ["The basins leave out 3% of the cell, where the density is under 0.001 electrons per bohr³."]}, "run_times": {"this_property": ["Our DFT code, r²SCAN+rVV10 single point with Bader charges (20 atoms, 60 k-points): 21 s on 16 vCPUs (Intel Xeon)."]}}